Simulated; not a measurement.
{"formula": "Gd3NbO7", "space_group": "Pnma", "property": "altermagnetism and spin splitting", "method": {"name": "r²SCAN", "program": "dft", "known_error": "Its classing of a given order agreed with a second analysis for all 137 antiferromagnets in our tests, and r²SCAN overstated the largest splitting by 40% in the one metal that we set against photoemission (Yang et al., arXiv:2405.12575)."}, "notes": ["These values belong to the calculated collinear order, which may well not be the real one, and another order would have others.", "The remaining notes are on the crystal's structure and ground state.", "In a wide-gap oxide of Ti, V, Nb, Ta, Mo or W, the gap in r²SCAN is typically 0 to 15% below the measured edge of absorption, by our tests.", "r²SCAN can choose the wrong magnetic order, or give one to a crystal that really has none."], "caution": "Some of these results are doubtful; see the notes after them.", "structure": {"cell": {"a": 7.479, "b": 10.679, "c": 7.543}, "sites": [["Gd", "4c", 0.0138, 0.25, 0.2066], ["Gd", "8d", 0.2495, 0.5227, 0.0399], ["Nb", "4c", 0.0037, 0.25, 0.7471], ["O", "4c", 0.2479, 0.25, 0.6652], ["O", "8d", 0.0376, 0.126, 0.9521], ["O", "8d", 0.0431, 0.6121, 0.4087], ["O", "8d", 0.2428, 0.6169, 0.7706]], "relaxed_in": "r²SCAN", "starting_structure": "a calculated one from the Materials Project"}, "values": {"is_altermagnet": true, "largest_spin_moment_within_a_sphere_μB": 6.87, "wave_type": "d", "mean_splitting_in_the_top_1_eV_of_filled_states_eV": 0.011, "mean_splitting_in_the_bottom_1_eV_of_empty_states_eV": 0.008, "largest_splitting_in_those_filled_states_eV": 0.085, "is_clearly_below_other_sorts_of_order": false, "best_other_order_less_best_altermagnet_meV_per_magnetic_atom": -0.2}, "ground_state": {"method": "r²SCAN", "program": "dft", "energy_above_hull_meV_per_atom": 6, "magnetic_order": "antiferromagnetic", "kind_of_order_is_decided_in_this_method": false}, "notes_on_the_results": {"notes": ["In the calculated order, spins are opposed in all of the Gd1–Gd2 pairs at 3.63 Å and in all of the Gd1–Gd1 pairs at 3.80 Å. An element's sites are numbered as they come in the structure. The real crystal's pattern can be another.", "It is an altermagnet, of d-wave type. No translation or inversion takes one spin's atoms to the other's, but a twofold screw rotation does. So the two spins' bands are split, with a sign that changes across two surfaces through Γ. Of the orders that were searched, the best that isn't an altermagnet lies within 0.5 meV per Gd of it, which is too close to rank. That compares the best order of each sort on the structure and k-points of the search's rougher runs, and so leaves out what each gains by relaxing. An order that alternates from cell to cell is no altermagnet. For each of the 7 distinct ways to double the cell, the one that is most like this order was also run, with no atom moved from this order's own relaxed structure. The lowest of those, which alternates across the (101) planes, lies within 0.5 meV per Gd of it, which is too close to rank. The energy that is given for the best other order counts the lowest of the doubled cells too.", "The splittings leave out spin–orbit coupling, and are between each band and the same band of the other spin at its k-point. A mean splitting is over a mesh of 251 k-points that is skewed to keep off the planes where symmetry allows no splitting. The largest splitting found in the top 1 eV of the filled states is 0.085 eV, between −0.85 and −0.76 eV from the valence top, at a point near k = (0.35, 0, 0.26). Bands are paired in order of energy, which understates a splitting where they cross. Here k is in the reciprocal axes of the conventional cell.", "The remaining notes are on the crystal's structure and ground state.", "The crystal lies 6 meV per atom above another structure of this formula, one from the Materials Project in space group C222_1.", "The magnetic order is undecided, since the lowest states are too close to rank with confidence.", "The gap depends on the order: in r²SCAN and on the same k-points, another state, with a net moment of 7.0 μB per formula unit, has a gap that is 0.12 eV narrower."]}, "run_times": {"this_property": ["r²SCAN single point with band energies (44 atoms, 72 k-points, bands at 125 k-points, spin-polarised): 2.5 min on 16 vCPUs (AMD EPYC).", "r²SCAN single point, 8 runs (spin-polarised): from 28 s (44 atoms, 32 k-points) to 1.9 min (88 atoms, 16 k-points) on 16 vCPUs (AMD EPYC), summing to 12 min.", "Together these used 3.8 vCPU-hours."]}}